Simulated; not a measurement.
{"formula": "Fe4Pd5Pt4", "space_group": "I4/m", "property": "Bader charges", "method": {"name": "r²SCAN, with Bader's analysis of the density", "program": "our DFT code", "known_error": "In our tests on over 100 crystals, our DFT code's and VASP's mean charges of an element differed by 0.01 e in the median, and by about 0.3 e at most, in perchlorates, where our DFT code's match a calculation with all the electrons."}, "notes": ["Sites are numbered by element in the order of the structure's list, and are given only where an element's atoms differ by 0.05 e or more.", "A Bader charge is not an oxidation state: in a salt it's usually smaller, and in an alloy it also counts how the atoms share the space.", "Our own script averages the atoms' charges, and gives any maximum of the density on a bond between two like atoms of a non-metal or metalloid to those atoms.", "Electrons between the atoms, as in an electride, count as an atom's unless the density has a maximum there.", "The values leave out spin–orbit coupling.", "The remaining notes are on the crystal's structure and ground state.", "r²SCAN puts the magnetic metals Cr, Fe and Co too low in energy beside many of their compounds, so one that has been made can seem unstable, most of all where that element is among its competing phases.", "r²SCAN can give a metal moments that are too large, or that the real one lacks, and can choose the wrong order."], "structure": {"cell": {"a": 9.707, "c": 3.974}, "sites": [["Fe", "8h", 0.1391, 0.2341, 0], ["Pd", "2a", 0, 0, 0], ["Pd", "8h", 0.3108, 0.4418, 0], ["Pt", "8h", 0.0912, 0.6209, 0]], "relaxed_in": "r²SCAN", "starting_structure": "a calculated one from the Alexandria database"}, "values": {"mean_charges_e": {"Fe": 0.88, "Pd": -0.28, "Pt": -0.53}, "charges_of_unlike_sites_e": {"Pd1": -0.34, "Pd2": -0.27}, "mean_basin_volumes_Å3": {"Fe": 10.1, "Pd": 15.3, "Pt": 17.6}}, "ground_state": {"method": "r²SCAN", "program": "our DFT code", "energy_above_hull_meV_per_atom": 14, "magnetic_order": "ferromagnetic"}, "run_times": {"this_property": ["Our DFT code, r²SCAN single point with Bader charges (13 atoms, 648 k-points, spin-polarised): 63 s on 16 vCPUs (AMD EPYC)."]}}